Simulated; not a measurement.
{"formula": "BaTi5O11", "space_group": "P2_1/c", "property": "point defect", "of": {"defect": "K on Ba's site"}, "method": {"name": "HSE06 supercell at one k-point, with the atoms relaxed from where r²SCAN left them after a search in PBEsol, and corrected for its size, with r²SCAN's changes of energy in a larger supercell of 272 atoms", "program": "VASP 6.6.1, with our DFT code for the band gap and the permittivities, and pydefect 0.10.1 for the correction", "known_error": "Only two deep acceptors' levels were checked, which were 0.06 and 0.13 eV deeper than measured; those tests had no larger supercell and no relaxation in the hybrid."}, "notes": ["Charges from +3 to −1 were calculated, in a supercell of 136 atoms whose images lie 9.9 Å apart. There, at one mean-value k-point, away from Γ, VASP relaxed 68 defect structures with PBEsol, and then, with r²SCAN, the best at each charge that the defect held. A relaxation stops, often at its first step in the second functional, once it is predicted to gain under 4 meV more in the first or 8 meV in the second, and that gain is counted. One that runs out of steps may have up to 50 meV left. The size correction (after Kumagai and Oba) uses a static permittivity of 41 to 60 by axis.", "This K has no valence electron left to give once the defect's charge is −1, so at +3 the further holes are on the host's atoms. Only the nearest neighbours are listed, so longer bonds may be left out.", "In such a compound of Ti, HSE06's gap may be too wide as well as too narrow, and the levels' depths err with it.", "The remaining notes are on the crystal's structure and ground state.", "In a wide-gap oxide of Ti, V, Nb, Ta, Mo or W, the gap in r²SCAN is typically 0 to 15% below the measured edge of absorption, by our tests."], "caution": "Some of these results are doubtful; see the notes after them.", "structure": {"cell": {"a": 7.545, "b": 14.091, "c": 9.939, "beta": 130.28}, "sites": [["Ba", "4e", 0.0344, 0.0823, 0.2346], ["Ti", "4e", 0.0239, 0.661, 0.6559], ["Ti", "4e", 0.2395, 0.1758, 0.6894], ["Ti", "4e", 0.295, 0.6611, 0.0512], ["Ti", "4e", 0.4764, 0.5095, 0.7314], ["Ti", "4e", 0.4906, 0.1743, 0.07], ["O", "4e", 0.0195, 0.6037, 0.84], ["O", "4e", 0.0123, 0.7477, 0.0063], ["O", "4e", 0.2114, 0.5716, 0.6713], ["O", "4e", 0.2346, 0.2394, 0.8709], ["O", "4e", 0.2474, 0.0871, 0.0254], ["O", "4e", 0.2666, 0.7412, 0.8749], ["O", "4e", 0.2809, 0.0833, 0.5835], ["O", "4e", 0.2991, 0.5909, 0.2281], ["O", "4e", 0.4799, 0.2412, 0.2428], ["O", "4e", 0.4988, 0.0979, 0.9119], ["O", "4e", 0.5063, 0.5745, 0.1065]], "relaxed_in": "r²SCAN", "starting_structure": "a measured one from the Crystallography Open Database"}, "values": {"host_band_gap_eV": 4.37, "stable_charges": null, "transition_levels": [{"charges": "+3/+2", "above_valence_band_eV": 1.25, "below_conduction_band_eV": 3.12}, {"charges": "+2/-1", "above_valence_band_eV": null, "below_conduction_band_eV": null}]}, "ground_state": {"method": "r²SCAN", "program": "our DFT code", "energy_above_hull_meV_per_atom": 1, "magnetic_order": "none"}, "notes_on_the_results": {"notes": ["VASP then relaxed the perfect cell and five of the defect's structures in HSE06, on the same lattice. The perfect cell's atoms moved by up to 0.05 Å, which gained 0.20 eV, and the defect's structures were given the same moves beforehand. The valence-band top is the perfect cell's highest level, moved by r²SCAN's step from its k-point to the true top. The gap of 4.37 eV is HSE06's by our DFT code on r²SCAN's structure, plus the 0.08 eV by which relaxing widened it at the cell's k-point.", "The study in r²SCAN has these doubts. The closed shell at a charge of +1 came out unstable beside a stable open one, from whose structure it wasn't started. So a lower form or spin of it may have been missed, and its energy and levels aren't settled. The hybrid started only from its structures, so a level beside a charge of +1 isn't settled here either.", "With r²SCAN, VASP also relaxed the states that are stable or nearly so in a larger supercell, of 272 atoms whose images lie 15.3 Å apart, and corrected them likewise. That changed their energies by −0.05 eV at +3, −0.08 eV at +2, +0.01 eV at +1, −0.01 eV at 0 and +0.01 eV at −1. HSE06 wasn't run in that cell, and its energies at those charges are given the same changes.", "As the Fermi level rises through the gap, the defect's charge seems to go from +3 to +2, then −1. (+3/+2) lies 1.25 eV above the valence-band top and 3.12 eV below the conduction-band bottom. (+2/−1) isn't settled, and came out 1.39 eV above the valence-band top and 2.98 eV below the conduction-band bottom. It takes more than one electron at once (negative U), and there the charge +1 lies 0.59 eV higher and 0 lies 0.49 eV higher.", "Counting from the valence-band top, the study from r²SCAN's energies, in HSE06's gap of 4.29 eV on r²SCAN's structure, has (+3/+2) at 1.08 eV; (+2/−1) at 1.19 eV. Not all of that study's levels are settled.", "At a charge of −1, it has 10 O at 2.68 to 3.24 Å, where Ba had 10 O at 2.66 to 3.22 Å. At a charge of +2, with one unpaired electron and 94% of the atoms' spin on two O, it has 12 O at 2.75 to 3.28 Å, where Ba had 11 O at 2.66 to 3.29 Å, and one O atom has moved 1.1 Å off its site, and two O have formed a bond of 1.31 Å. At a charge of +3, it has 11 O at 2.63 to 3.19 Å, where Ba had 11 O at 2.66 to 3.29 Å, and one O atom has moved 1.6 Å off its site, and two O have formed a bond of 1.41 Å.", "At a charge of +1 it can rearrange, but the best such structure that was found misses being stable by 0.59 eV where it comes nearest: it has 11 O at 2.67 to 3.20 Å, where Ba had 11 O at 2.66 to 3.29 Å, and one O atom has moved 1.0 Å off its site, and two O have formed a bond of 1.45 Å.", "The defect's own relaxation in HSE06 gained 0.10 eV at +3, 0.13 eV at +2, 0.04 eV at +1, 0.08 eV at 0 and 0.01 eV at −1.", "The following capture's numbers are only for information, and aren't settled, since one of its two states isn't counted as stable. At a charge of 0 the defect can capture an electron from the conduction-band bottom, which frees 3.47 eV. The atoms then move, by 2.5 amu^½ Å in mass-weighted distance, and give 1.67 eV to phonons, so the emission peaks at 1.80 eV. Of that relaxation, 0.27 eV is the correction for the cell's size, mostly for the ions' polarisation beyond it. The motion and its forces are only those within the cell. By the forces that set off that motion, the phonons' mean energy is 64 meV, and so the Huang–Rhys factor is 26. That makes the band 0.77 eV wide at half its height in the cold, and 0.84 eV at 300 K. The two states' parabolas cross 0.48 eV up, which is the classical barrier to capture without light. Any error in HSE06's gap passes into these energies. This capture is at the level (0/−1), 0.89 eV above the valence-band top and 3.47 eV below the conduction-band bottom. That isn't among the levels above, since the state at a charge of 0 misses being stable by 0.49 eV where it comes nearest. In that state, with one unpaired electron and 74% of the atoms' spin on one O, it has 10 O at 2.70 to 3.23 Å, where Ba had 10 O at 2.66 to 3.22 Å."]}, "run_times": {"this_property": ["Our DFT code, r²SCAN single point (68 atoms, 12 k-points): 27 s on 4 vCPUs (Intel Xeon 6975P-C).", "Our DFT code, HSE06 single point with band energies (68 atoms, 8 k-points, bands at 4 k-points): 9.8 min on 32 vCPUs (Intel Xeon).", "Our DFT code, r²SCAN single point with band energies (68 atoms, 24 k-points, bands at 4 k-points): 56 s on 4 vCPUs (AMD EPYC 9R45).", "Our DFT code, r²SCAN DFPT Γ-point phonons, permittivity and Born charges with their ground state (68 atoms, 12 k-points, further k-points of its own for the field's response): 8.8 min on 16 vCPUs (AMD EPYC).", "pydefect, finite-size charge corrections, 91 runs: 2 to 7 s each on 4 vCPUs, summing to 4.5 min.", "Its runs, timed or not, include those on the perfect crystal, and the semilocal search for the defect's structures."]}}